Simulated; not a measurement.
{"material": "amorphous Ti₀.₇Ta₀.₃O₁.₅₆N₀.₃₉ on GaN", "family": "amorphous insulators on GaN and silicon carbide", "design": {"channel": "GaN", "host": "Ti", "guest": "Ta", "share": 0.3, "nitrogen": 0.2}, "what": "one cell of amorphous Ti₀.₇Ta₀.₃O₁.₅₆N₀.₃₉", "formula": "Ta11Ti26N15O57", "method": "Quenched from the melt with the learned potential PET-MAD, which also gave the vibrations, and relaxed with its cell in r²SCAN (our DFT code). The gap with vibrations is from one snapshot, so its difference from the gap at rest is noisy. A gap is at Γ. It passes over one filled level for every 20 anions, and up to as many empty ones that are spread over fewer than ten atoms. Our DFT code is version 0.2.0, and VASP is version 6.6.1, in our patched build r10. PET-MAD gives forces in two ways, as the gradient of its energy and by a quicker direct prediction, which needn't agree with it. This cell was quenched with the gradient, and the glasses in the method's own check against measurements with the direct forces. The optical permittivity is from r²SCAN in VASP.", "check_against_measurements": {"summary": "Barriers for holes were compared with 18 photoemission values from three groups, mostly of simple oxides on GaN. A change of insulator within one group's values was 0.63 eV off, against 1.03 eV for predicting no change, but among the metal oxides alone it was hardly better than predicting no change. Barriers for electrons failed the same check (1.6 eV off, no better than no change), and oxynitrides, the interface's own dipole and the other properties are unchecked.", "properties": {"barrier for holes": {"bar": "missed, with an error in a change of 0.63 eV, where 0.5 was allowed and predicting no change gives 1.03", "least_change_taken_as_resolved": "0.65 eV"}}, "failed": {"barrier for electrons": "an error in a change of 1.63 eV, against a bar of 0.50 and 1.60 for predicting no change"}}, "known_limit": "Against 12 measured cases on GaN and SiC, ten of this method's conduction edges were within about 0.8 eV, as often high as low. MgO's was about 3 eV too low, and that of an oxide of Al and Ti 1.5 eV too high. So a change in the barrier for electrons between insulators was no better than predicting none.", "caveats": ["By our own rule, a cell is partly crystallised if its cations' strongest Bragg peak is over half a perfect crystal's. Glassy ones have 0.15 to 0.4 of it, and some lie between.", "The hybrid's gaps of these glasses can miss those of real films by about 2 eV either way. Silica's is 9.9 eV against a measured 8.9 (Afanas'ev and Stesmans, 2000), and MgO's barriers on GaN are 2.3 eV for holes and 0.1 for electrons, against a measured 1.2 and 2.8 (Supardan and colleagues, 2019)."], "quench_ps": 14.7, "partly_crystallised": false, "density_g_cm3": 4.975, "optical_permittivity_zz": 5.496, "gap_ev": {"r2scan": 2.515, "hse06": 3.462, "dielectric_dependent_pbe0": 3.652, "dielectric_dependent_pbe0_with_vibrations": 3.565}, "cations": {"Ta": {"anions_around": 6.182, "median_bond_angstrom": 2.021}, "Ti": {"anions_around": 5.269, "median_bond_angstrom": 1.941}}, "largest_force_left_ev_angstrom": 0.03, "structure_from_learned_potential": {"lattice_angstrom": [[11.348, 0.0, 0.0], [0.0, 11.348, 0.0], [0.0, 0.0, 11.348]], "sites_fractional": [["Ta", 0.086, 0.6199, 0.5987], ["O", 0.6091, 0.3449, 0.8182], ["Ti", 0.2549, 0.1797, 0.2561], ["O", 0.3638, 0.3768, 0.4243], ["O", 0.9596, 0.4479, 0.2586], ["O", 0.2824, 0.8684, 0.4247], ["O", 0.0199, 0.6996, 0.4504], ["O", 0.3936, 0.506, 0.1341], ["O", 0.012, 0.2632, 0.5162], ["Ta", 0.8494, 0.7385, 0.2864], ["O", 0.251, 0.3168, 0.1556], ["O", 0.7881, 0.624, 0.1543], ["O", 0.365, 0.1309, 0.3885], ["O", 0.4199, 0.125, 0.7489], ["Ta", 0.1423, 0.3791, 0.4669], ["Ti", 0.29, 0.9052, 0.59], ["O", 0.5388, 0.9724, 0.0877], ["O", 0.8944, 0.854, 0.6079], ["Ti", 0.4284, 0.9005, 0.9769], ["Ti", 0.799, 0.7261, 0.6836], ["O", 0.7857, 0.3649, 0.1145], ["O", 0.9169, 0.1127, 0.9868], ["O", 0.9798, 0.7368, 0.1863], ["O", 0.1154, 0.8681, 0.0316], ["O", 0.3179, 0.922, 0.1412], ["O", 0.7634, 0.7068, 0.844], ["O", 0.3584, 0.6394, 0.3806], ["Ti", 0.1007, 0.4036, 0.185], ["O", 0.0164, 0.6613, 0.9558], ["Ti", 0.6732, 0.8518, 0.8658], ["O", 0.1542, 0.1383, 0.9561], ["O", 0.8273, 0.5042, 0.9187], ["N", 0.6773, 0.1126, 0.7216], ["O", 0.2118, 0.7269, 0.2168], ["Ti", 0.9697, 0.5532, 0.8519], ["Ti", 0.7309, 0.6249, 0.9978], ["Ti", 0.2714, 0.5722, 0.239], ["O", 0.4505, 0.3045, 0.9709], ["O", 0.7199, 0.3672, 0.5938], ["O", 0.2311, 0.5059, 0.558], ["O", 0.7974, 0.6081, 0.374], ["Ti", 0.4159, 0.3357, 0.1193], ["O", 0.9251, 0.0749, 0.6566], ["Ti", 0.7254, 0.3624, 0.95], ["O", 0.1568, 0.0723, 0.1969], ["N", 0.1792, 0.4811, 0.3267], ["N", 0.8443, 0.2785, 0.8695], ["O", 0.2869, 0.2996, 0.8175], ["N", 0.955, 0.6313, 0.7022], ["Ti", 0.0947, 0.7137, 0.0853], ["Ta", 0.4001, 0.5356, 0.5041], ["N", 0.6846, 0.8704, 0.6938], ["Ti", 0.5829, 0.838, 0.1685], ["Ti", 0.7664, 0.0079, 0.3204], ["Ta", 0.0145, 0.259, 0.9153], ["N", 0.7295, 0.8501, 0.247], ["O", 0.416, 0.626, 0.6393], ["Ti", 0.8648, 0.2079, 0.1132], ["Ti", 0.5025, 0.0516, 0.4154], ["O", 0.7363, 0.011, 0.481], ["Ti", 0.3889, 0.2611, 0.53], ["N", 0.4114, 0.5417, 0.8699], ["O", 0.1897, 0.6247, 0.7467], ["Ti", 0.5346, 0.0102, 0.7088], ["Ti", 0.5676, 0.1467, 0.1496], ["N", 0.6078, 0.7543, 0.0099], ["N", 0.6926, 0.1825, 0.0238], ["N", 0.4582, 0.3622, 0.645], ["Ti", 0.7698, 0.1208, 0.8949], ["Ta", 0.435, 0.384, 0.8207], ["O", 0.0943, 0.196, 0.7624], ["O", 0.0899, 0.0124, 0.4867], ["Ta", 0.0157, 0.8619, 0.4984], ["O", 0.3694, 0.7473, 0.941], ["O", 0.3402, 0.827, 0.7129], ["O", 0.2267, 0.251, 0.5672], ["Ti", 0.7136, 0.4939, 0.4867], ["Ta", 0.3473, 0.8222, 0.2762], ["O", 0.5609, 0.5183, 0.462], ["Ta", 0.0666, 0.1389, 0.6019], ["Ti", 0.1922, 0.0011, 0.0572], ["Ti", 0.617, 0.2732, 0.6588], ["O", 0.3987, 0.1609, 0.1555], ["O", 0.8594, 0.115, 0.2437], ["N", 0.6135, 0.5176, 0.0067], ["O", 0.1438, 0.7989, 0.5961], ["Ta", 0.2598, 0.135, 0.8126], ["O", 0.1518, 0.5419, 0.1101], ["N", 0.0096, 0.2962, 0.0817], ["Ti", 0.3346, 0.6714, 0.7777], ["N", 0.5226, 0.9333, 0.8512], ["N", 0.6201, 0.0864, 0.2931], ["O", 0.0509, 0.4157, 0.8622], ["O", 0.7796, 0.9554, 0.9081], ["Ta", 0.4772, 0.6217, 0.0245], ["O", 0.2164, 0.0373, 0.6738], ["O", 0.021, 0.4809, 0.5251], ["O", 0.5555, 0.3065, 0.1875], ["O", 0.5402, 0.1804, 0.5277], ["Ti", 0.808, 0.4699, 0.2412], ["O", 0.3134, 0.0073, 0.9264], ["O", 0.7314, 0.6219, 0.5965], ["Ti", 0.7779, 0.9975, 0.6343], ["O", 0.142, 0.2631, 0.3354], ["O", 0.4523, 0.9669, 0.5621], ["O", 0.9141, 0.8849, 0.3628], ["O", 0.7418, 0.394, 0.3608], ["O", 0.4913, 0.9037, 0.3224], ["N", 0.4575, 0.7246, 0.1773]]}, "structure_after_r2scan": {"lattice_angstrom": [[11.623, 0.176, -0.21], [0.176, 11.217, 0.107], [-0.21, 0.107, 11.163]], "sites_fractional": [["Ta", 0.0846, 0.6171, 0.6003], ["O", 0.6103, 0.3589, 0.8121], ["Ti", 0.2648, 0.1928, 0.2559], ["O", 0.3414, 0.3659, 0.4352], ["O", 0.9423, 0.441, 0.2615], ["O", 0.2941, 0.8392, 0.4232], ["O", 0.9803, 0.7102, 0.4672], ["O", 0.405, 0.5124, 0.1235], ["O", 0.0143, 0.2578, 0.5079], ["Ta", 0.8669, 0.7369, 0.3093], ["O", 0.2666, 0.3517, 0.176], ["O", 0.8036, 0.6388, 0.1542], ["O", 0.3582, 0.1313, 0.3895], ["O", 0.4078, 0.1489, 0.7291], ["Ta", 0.1399, 0.3794, 0.467], ["Ti", 0.2805, 0.9038, 0.5772], ["O", 0.5356, 0.9803, 0.0947], ["O", 0.8693, 0.8386, 0.6234], ["Ti", 0.4469, 0.9078, 0.9721], ["Ti", 0.8174, 0.6951, 0.6854], ["O", 0.7807, 0.3628, 0.1055], ["O", 0.9137, 0.1044, 0.9841], ["O", 0.9947, 0.738, 0.2107], ["O", 0.1179, 0.8731, 0.0421], ["O", 0.3278, 0.9033, 0.1421], ["O", 0.7518, 0.7141, 0.8337], ["O", 0.354, 0.6138, 0.3603], ["Ti", 0.0773, 0.3955, 0.197], ["O", 0.0091, 0.6771, 0.9587], ["Ti", 0.6687, 0.8651, 0.8432], ["O", 0.157, 0.1397, 0.9602], ["O", 0.8341, 0.516, 0.9204], ["N", 0.6802, 0.1296, 0.72], ["O", 0.2383, 0.7039, 0.1812], ["Ti", 0.9809, 0.5473, 0.8712], ["Ti", 0.7333, 0.6504, 0.9993], ["Ti", 0.26, 0.535, 0.2246], ["O", 0.4648, 0.2958, 0.9679], ["O", 0.7237, 0.363, 0.5824], ["O", 0.224, 0.511, 0.5582], ["O", 0.7909, 0.6029, 0.3716], ["Ti", 0.4228, 0.3414, 0.1149], ["O", 0.9525, 0.0301, 0.6255], ["Ti", 0.7333, 0.3857, 0.9383], ["O", 0.1781, 0.0787, 0.197], ["N", 0.1571, 0.4898, 0.3309], ["N", 0.8403, 0.282, 0.8714], ["O", 0.2821, 0.309, 0.8214], ["N", 0.9605, 0.6112, 0.7135], ["Ti", 0.0916, 0.7168, 0.0925], ["Ta", 0.3973, 0.5185, 0.5065], ["N", 0.6488, 0.8964, 0.6754], ["Ti", 0.5926, 0.8472, 0.1871], ["Ti", 0.7672, 0.0132, 0.3328], ["Ta", 0.0117, 0.2456, 0.924], ["N", 0.739, 0.8509, 0.2668], ["O", 0.4066, 0.6222, 0.6343], ["Ti", 0.8558, 0.2033, 0.1139], ["Ti", 0.4911, 0.0426, 0.4107], ["O", 0.7519, 0.0272, 0.4925], ["Ti", 0.3854, 0.2465, 0.5536], ["N", 0.4138, 0.5381, 0.8728], ["O", 0.1898, 0.6243, 0.7499], ["Ti", 0.534, 0.0299, 0.6933], ["Ti", 0.5696, 0.1452, 0.1504], ["N", 0.6142, 0.777, 0.0078], ["N", 0.6956, 0.1598, 0.0325], ["N", 0.4537, 0.372, 0.6378], ["Ti", 0.7676, 0.1245, 0.8942], ["Ta", 0.4325, 0.3814, 0.8207], ["O", 0.0862, 0.1889, 0.7605], ["O", 0.1178, 0.0006, 0.4875], ["Ta", 0.9989, 0.884, 0.5227], ["O", 0.3906, 0.7531, 0.9313], ["O", 0.3313, 0.8245, 0.7052], ["O", 0.2217, 0.2431, 0.5733], ["Ti", 0.7039, 0.4935, 0.4754], ["Ta", 0.3585, 0.7874, 0.2766], ["O", 0.5514, 0.5181, 0.4576], ["Ta", 0.0798, 0.1335, 0.5952], ["Ti", 0.21, 0.9951, 0.0633], ["Ti", 0.6215, 0.2824, 0.6568], ["O", 0.3962, 0.1702, 0.1536], ["O", 0.8541, 0.121, 0.2517], ["N", 0.6271, 0.5344, 0.0062], ["O", 0.1312, 0.7931, 0.5901], ["Ta", 0.2559, 0.1417, 0.8135], ["O", 0.1273, 0.5312, 0.1084], ["N", 0.0048, 0.2835, 0.0896], ["Ti", 0.3348, 0.6688, 0.7746], ["N", 0.5286, 0.9643, 0.8493], ["N", 0.6141, 0.0804, 0.3], ["O", 0.0542, 0.4027, 0.8754], ["O", 0.7928, 0.9605, 0.8448], ["Ta", 0.4872, 0.63, 0.0273], ["O", 0.2204, 0.0348, 0.6821], ["O", 0.0198, 0.4804, 0.5255], ["O", 0.5562, 0.3075, 0.1905], ["O", 0.5344, 0.1709, 0.5382], ["Ti", 0.7951, 0.4766, 0.2312], ["O", 0.3211, 0.015, 0.9273], ["O", 0.7303, 0.6105, 0.5944], ["Ti", 0.7747, 0.9948, 0.6526], ["O", 0.1361, 0.2696, 0.3256], ["O", 0.4349, 0.9724, 0.5581], ["O", 0.9188, 0.9022, 0.3733], ["O", 0.7228, 0.3979, 0.3432], ["O", 0.4868, 0.8959, 0.3257], ["N", 0.4912, 0.7163, 0.1885]]}, "run_times": ["r²SCAN and HSE06 on the channel's crystal in our DFT code (4 atoms): 11 s on 16 vCPUs (Intel Xeon).", "melt and quench of the insulator on the channel with PET-MAD, 10 runs (286 atoms): 1,251 to 1,834 s each on 16 vCPUs (AMD EPYC).", "r²SCAN relaxation of the stack in our DFT code, 10 runs (376 atoms): 429 to 1,121 s each on 16 vCPUs (AMD EPYC).", "melt, quench and vibrations of the glass with PET-MAD, on its energy's gradient, 6 runs (109 atoms): 3,675 to 4,419 s each on 4 vCPUs (AMD EPYC).", "r²SCAN relaxation of the glass in our DFT code, 6 runs (109 atoms): 153 to 516 s each on 16 vCPUs (AMD EPYC, Intel Xeon).", "levels of the glass in our DFT code, once with HSE06 and twice with dielectric-dependent PBE0, 6 runs (109 atoms): 297 to 868 s each on 16 vCPUs (AMD EPYC, Intel Xeon)."]}